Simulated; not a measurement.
{"formula": "Er2Ge2O7", "space_group": "P4_12_12", "property": "point defect", "of": {"defect": "Ge on Er's site"}, "method": {"name": "r²SCAN supercell at one k-point, searched from several starting structures in PBEsol, corrected for its size, and set against HSE06's band edges", "program": "VASP 6.6.1, with our DFT code for the band edges and the permittivity, and pydefect 0.10.1 for the correction"}, "notes": ["Charges from +1 to −1 were calculated, in a supercell of 88 atoms whose images lie 9.6 Å apart. There, at one mean-value k-point, away from Γ, VASP relaxed eleven defect structures with PBEsol, and then, with r²SCAN, the best at each charge that the defect held. A relaxation stops, often at its first step in the second functional, once it is predicted to gain under 4 meV more in the first or 8 meV in the second, and that gain is counted. One that runs out of steps may have up to 50 meV left. The size correction (after Kumagai and Oba) uses a static permittivity of 10.1 to 11.7 by axis.", "Aligned by the mean electrostatic potential, HSE06's valence-band top lies 0.79 eV below r²SCAN's, and its conduction-band bottom 0.34 eV above r²SCAN's, whose gap is 4.65 eV with the supercell's settings. The 4f electrons of Er are held in the core, so any band edge, level or trapping that they would bring is left out. Unless it is said below, a deep level stays put while those edges move, so its depth changes by that edge's shift.", "The remaining notes are on the crystal's structure and ground state.", "A real form can lie above another if it is made at high pressure or temperature. DFT can also misrank two forms, as r²SCAN puts rutile above anatase, and hcp Co above bcc.", "Er is calculated as trivalent, with its 4f electrons held in the core, so their moment and levels are left out. Its PAW file is pslibrary's, regenerated with an added f projector that was set by agreement with VASP.", "The gap in r²SCAN is usually too narrow, but the 4f levels that are left out, above all Pr's and Tb's, can really lie inside a wide gap, and make the real one narrower still."], "caution": "Some of these results are doubtful; see the notes after them.", "values": {"host_band_gap_eV": 5.77, "stable_charges": [1, -1], "further_charges_may_be_stable": true, "transition_levels": [{"charges": "+1/-1", "above_valence_band_eV": 3.43, "below_conduction_band_eV": 2.34}], "formation_energy_with_fermi_level_at_valence_band_top_eV": {"+1": -1.39, "0": 2.12, "-1": 5.48}, "formation_energy_with_fermi_level_in_mid_gap_eV": 1.5, "growth_for_these_energies": {"favours_the_defect": "most", "chemical_potentials_from_elements_at_0_K_eV": {"Ge": 0.0, "Er": -6.33}, "in_equilibrium_with": ["elemental Ge", "solid GeO₂ from the Materials Project"]}, "opposite_growth": {"chemical_potentials_from_elements_at_0_K_eV": {"Ge": -3.68, "Er": -8.34}, "in_equilibrium_with": ["O₂ gas at 1000 K and 1 bar", "solid Er₂GeO₅ from the Materials Project"], "adds_to_formation_energy_eV": 1.67}, "capture_of_a_carrier": {"charge_before": -1, "captures": "hole", "zero_phonon_line_eV": 3.36, "relaxation_energy_eV": 1.2, "mean_phonon_energy_meV": 57, "huang_rhys_factor": 21.3, "classical_barrier_to_nonradiative_capture_eV": 0.97, "emission_peak_if_radiative_eV": 2.16, "emission_width_at_300_K_eV": 0.69}}, "structure": {"cell": {"a": 6.754, "c": 12.304}, "sites": [["Er", "8b", 0.1265, 0.3546, 0.1145], ["Ge", "8b", 0.1005, 0.151, 0.6315], ["O", "4a", 0.8041, 0.8041, 0], ["O", "8b", 0.0342, 0.0778, 0.872], ["O", "8b", 0.0645, 0.6623, 0.179], ["O", "8b", 0.1432, 0.3192, 0.2942]], "relaxed_in": "r²SCAN", "starting_structure": "a measured one from the Crystallography Open Database"}, "ground_state": {"method": "r²SCAN", "program": "our DFT code", "energy_above_hull_meV_per_atom": 16, "magnetic_order_without_4f_moments": "none"}, "notes_on_the_results": {"notes": ["The level (+1/−1) takes more than one electron at once, but there the charge 0 lies 0.07 eV higher, so near that a negative U isn't shown.", "At a charge of +1, it has 6 O at 1.94 to 2.08 Å, where Er had 7 O at 2.20 to 2.52 Å (of which 1 O is now 3.24 Å away). At a charge of −1, it has 4 O at 2.08 to 2.30 Å, where Er had 7 O at 2.20 to 2.52 Å (of which 3 O are now 2.71 to 2.96 Å away).", "At a charge of −1 the defect can capture a hole from the valence-band top, which frees 3.36 eV. The atoms then move, by 3.1 amu^½ Å in mass-weighted distance, and give 1.20 eV to phonons, so the emission peaks at 2.16 eV. Of that relaxation, 0.33 eV is the correction for the cell's size, mostly for the ions' polarisation beyond it. The motion and its forces are only those within the cell. By the forces that set off that motion, the phonons' mean energy is 57 meV, and so the Huang–Rhys factor is 21. That makes the band 0.61 eV wide at half its height in the cold, and 0.69 eV at 300 K. The two states' parabolas cross 0.97 eV up, which is the classical barrier to capture without light. Any error in HSE06's gap passes into these energies. This capture is at the level (0/−1), 3.36 eV above the valence-band top and 2.41 eV below the conduction-band bottom. That isn't among the levels above, since the state at a charge of 0 misses being stable by 0.07 eV where it comes nearest. In that state, with one unpaired electron and 41% of the atoms' spin on one Ge, it has 5 O at 1.94 to 2.41 Å, where Er had 7 O at 2.20 to 2.52 Å (of which 2 O are now 2.64 to 3.12 Å away), and lies 0.3 Å off the site. Stiff modes rule the phonons' mean energy, so the Huang–Rhys factor is a lower bound. The hole is taken from its band's edge, though by this method it first traps itself in this crystal, by 0.91 eV, which would lower the zero-phonon line by as much. In our tests in GaN, this method's emission peaks were 0.15 to 0.9 eV too low.", "O₂ is taken as no richer than at 1000 K and 1 bar, and all else is at 0 K. With the Fermi level less than 1.39 eV above the valence-band top, or less than 0.29 eV below the conduction-band bottom, its energy is below zero, so it would form until it had pushed the Fermi level back.", "Only the nearest neighbours are listed, so longer bonds may be left out. HSE06 often makes so wide a gap too narrow, by a few tenths of an eV or, in the widest, by over 2 eV, so levels may lie further from one edge or both than is given, and one just inside the true gap may be missed. The edges' error also passes into the formation energies of charged states, and of those with a shallow or localised carrier.", "The remaining notes are on the crystal's structure and ground state.", "The crystal lies 16 meV per atom above another structure of this formula, one built by analogy with a form of Ho₂Ge₂O₇, in space group Fd-3m."], "on_the_method": {"known_error": "This sort of defect wasn't checked systematically, but donors' levels deeper than 0.1 eV were 0.4 eV from measured ones on average, and anion vacancies' 0.6 eV; formation energies were 0.5 eV off for Schottky and Frenkel pairs, nearly all in halides, and a like calculation of neutral oxygen vacancies was 0.8 eV off."}}, "run_times": {"this_property": ["Our DFT code, r²SCAN single point (44 atoms, 16 k-points): 27 s on 4 vCPUs (Intel Xeon).", "Our DFT code, HSE06 single point (44 atoms, 8 k-points): 1.7 min on 16 vCPUs (Intel Xeon).", "Our DFT code, r²SCAN single point with band energies (44 atoms, 75 k-points, bands at 4 k-points): 20 s on 16 vCPUs (Intel Xeon).", "Our DFT code, r²SCAN DFPT Γ-point phonons, permittivity and Born charges with their ground state (44 atoms, 16 k-points, 72-point k-mesh for the field's response in a reduced basis): 38 min on 16 vCPUs (Intel Xeon).", "pydefect, finite-size charge corrections, 11 runs: 2 to 3 s each on 4 vCPUs (AMD EPYC), summing to 26 s.", "Its runs, timed or not, include those on the perfect crystal, and any on an element, but not those behind its hull of competing phases."]}}